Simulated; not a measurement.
{"formula": "LaAu(CO3)2", "space_group": "C2/c", "property": "Bader charges", "method": {"name": "r²SCAN, with Bader's analysis of the density", "program": "our DFT code", "known_error": "In our tests on over 100 crystals, our DFT code's and VASP's mean charges of an element differed by 0.01 e in the median, and by about 0.3 e at most, in perchlorates, where our DFT code's match a calculation with all the electrons."}, "notes": ["Sites are numbered by element in the order of the structure's list, and are given only where an element's atoms differ by 0.05 e or more.", "A Bader charge is not an oxidation state: in a salt it's usually smaller, and in an alloy it also counts how the atoms share the space.", "Our own script averages the atoms' charges, and gives any maximum of the density on a bond between two like atoms of a non-metal or metalloid to those atoms.", "The values leave out spin–orbit coupling.", "The remaining notes are on the crystal's structure and ground state.", "In our tests on compounds of Rh, Ir, Pd, Pt or Au with oxygen or a halogen, the gap in r²SCAN was typically 30 to 50% narrower than HSE06's, which may itself be too wide.", "With spin–orbit coupling a gap in r²SCAN is usually too narrow, so it needn't be nearer the real one than the gap without."], "structure": {"cell": {"a": 9.75, "b": 9.218, "c": 7.805, "beta": 124.48}, "sites": [["La", "4e", 0, 0.0831, 0.25], ["Au", "4e", 0, 0.5907, 0.25], ["C", "8f", 0.24, 0.3646, 0.205], ["O", "8f", 0.1239, 0.0923, 0.6278], ["O", "8f", 0.1446, 0.2748, 0.2062], ["O", "8f", 0.2141, 0.4241, 0.0366]], "relaxed_in": "r²SCAN", "starting_structure": "a calculated one from the Alexandria database"}, "values": {"mean_charges_e": {"La": 2.35, "Au": 0.52, "C": 2.39, "O": -1.27}, "charges_of_unlike_sites_e": {"O1": -1.31, "O2": -1.33, "O3": -1.18}, "mean_basin_volumes_Å3": {"La": 18.9, "Au": 28.5, "C": 3.0, "O": 15.2}}, "ground_state": {"method": "r²SCAN", "program": "our DFT code", "energy_above_hull_meV_per_atom": 64, "magnetic_order": "none"}, "run_times": {"this_property": ["Our DFT code, r²SCAN single point with Bader charges (20 atoms, 128 k-points): 13 s on 16 vCPUs (AMD EPYC)."]}}